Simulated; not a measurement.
{"formula": "Ga2TeSeS", "space_group": "Cc", "property": "orbital make-up of the electronic states", "method": {"name": "r²SCAN+rVV10, with Löwdin's projections of the states", "program": "our DFT code", "known_error": "In our tests on 61 crystals, our DFT code and VASP agreed within 0.05 eV on a centre and 1 point on a share nine times in ten, but another choice of orbitals often changes a share by 10 to 60% of itself, and typically moves a centre by 0.1 eV, or by 0.3 for an early metal's d and 0.7 for a metal's p."}, "notes": ["Our DFT code projects the states on free atoms' orbitals, made orthogonal by Löwdin's method, and our own script averages over energy, so counts and shares are approximate.", "A shell's centre is the mean energy of the middle 80% of its filled states, over all its element's atoms, and its marks are the means around their 10% and 90% points. Its count includes its share of the bonds, so a formally empty shell has one too.", "Energies are from the valence-band top, and states are counted down to −17 eV. A shell may have gaps between its marks, so its centre is a mean and needn't be a level. Weight in a distant band can pull a mark far out, and the centre too.", "The shares of the highest filled and the lowest empty state are means over any states that are degenerate with them. Those within 0.3 eV can differ, since a flatter band nearby can outweigh that state.", "The rest of the states lies in shells that aren't named, such as most elements' outer s, or in no orbital, as between the atoms.", "These states are calculated without spin–orbit coupling, which would split Se 4p and Te 5p.", "The remaining notes are on the crystal's structure and ground state.", "The gap in r²SCAN+rVV10 is typically 20 to 30% too narrow, by our tests.", "With spin–orbit coupling a gap in r²SCAN+rVV10 is usually too narrow, so it needn't be nearer the real one than the gap without."], "structure": {"cell": {"a": 11.988, "b": 6.655, "c": 7.566, "beta": 120.22}, "sites": [["Ga", "4a", 0, 0.0626, 0], ["Ga", "4a", 0.1487, 0.3997, 0.4877], ["Te", "4a", 0.3522, 0.3692, 0.1042], ["Se", "4a", 0.0201, 0.414, 0.112], ["S", "4a", 0.1892, 0.0902, 0.6132]], "relaxed_in": "r²SCAN+rVV10", "starting_structure": "a calculated one from the Open Quantum Materials Database"}, "values": {"filled_shells": {"Ga 4s": {"electrons_per_atom": 1.1, "centre_eV": -7.1, "lower_mark_eV": -13.0, "upper_mark_eV": -4.1}, "Ga 4p": {"electrons_per_atom": 1.8, "centre_eV": null, "lower_mark_eV": null, "upper_mark_eV": -1.5}, "Te 5s": {"electrons_per_atom": 1.7, "centre_eV": -10.68, "lower_mark_eV": -11.9, "upper_mark_eV": -5.1}, "Te 5p": {"electrons_per_atom": 4.1, "centre_eV": -2.37, "lower_mark_eV": -5.6, "upper_mark_eV": -0.6}, "Se 4p": {"electrons_per_atom": 4.4, "centre_eV": -2.79, "lower_mark_eV": -6.0, "upper_mark_eV": -0.9}, "S 3p": {"electrons_per_atom": 4.6, "centre_eV": -2.22, "lower_mark_eV": -5.4, "upper_mark_eV": -0.5}}, "shares_within_0.3_eV_of_the_valence_band_top_percent": {"S 3p": 49, "Te 5p": 33, "Se 4p": 12, "Ga 4p": 3, "Te 5s": 1, "the rest": 2}, "shares_within_0.3_eV_of_the_conduction_band_bottom_percent": {"Ga 4s": 33, "Ga 4p": 20, "Te 5p": 12, "Se 4p": 10, "S 3p": 9, "Te 5s": 2, "the rest": 15}, "shares_of_the_highest_filled_state_percent": {"Te 5p": 45, "S 3p": 36, "Se 4p": 15, "Ga 4p": 1, "Te 5s": 1, "the rest": 2}, "shares_of_the_lowest_empty_state_percent": {"Ga 4s": 46, "Se 4p": 11, "S 3p": 9, "Te 5p": 9, "Ga 4p": 7, "Te 5s": 4, "the rest": 15}}, "ground_state": {"method": "r²SCAN+rVV10", "program": "our DFT code", "energy_above_hull_meV_per_atom": 40, "magnetic_order": "none"}, "notes_on_the_results": {"notes": ["Part of Ga 4p lies far down, among the s bands, which pull its lower mark down to −12.7 eV, and can pull its centre too, which comes out at −5.22 eV, so neither is given as a value."]}, "run_times": {"this_property": ["Our DFT code, r²SCAN+rVV10 single point with density of states (10 atoms, 100 k-points, 1,089-point k-mesh for the density of states): 59 s on 16 vCPUs (AMD EPYC)."]}}